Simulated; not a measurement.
{"formula": "CaRuIrC2", "space_group": "I-4m2", "property": "Mössbauer parameters", "of": {"nucleus": "99Ru"}, "method": {"name": "r²SCAN", "program": "dft", "known_error": "In our tests its isomer shifts missed 11 measured ones by 0.06 mm/s on average, of a range of 1.9."}, "notes": ["The parameters are for atoms at rest. Velocities are for the γ ray of 89.4 keV. The coupling is eQVzz, for the excited level's tabulated quadrupole moment Q of +231 mb (Stone, IAEA, INDC(NDS)-0833, 2021).", "The isomer shift is against Ru metal, from the density at the nucleus by a straight line that is fitted to the measured shifts of 11 sites. Four of those are complex ions, which we calculated in salts of our own choice. We haven't compared this nucleus's calculated couplings with measured ones.", "Spin–orbit coupling is left out, which can move the gradients at and beside Ir. In our tests it moved some heavy elements' by next to nothing, and Bi's in Bi₂Se₃ by over half."], "structure": {"cell": {"a": 3.753, "c": 10.117}, "sites": [["Ca", "2a", 0, 0, 0], ["Ru", "2c", 0, 0.5, 0.25], ["Ir", "2d", 0, 0.5, 0.75], ["C", "4e", 0, 0, 0.3386]], "relaxed_in": "r²SCAN", "starting_structure": "a guess, made by putting other elements into a structure that a learned potential had relaxed, and scaling its cell"}, "values": {"sites": {"Ru": {"isomer_shift_mm_per_s": -0.35, "quadrupole_coupling_mm_per_s": 0.59, "Vzz_1e21_V_per_m2": 7.68, "asymmetry": 0, "Vzz_axis": "along c"}}}, "ground_state": {"method": "r²SCAN", "program": "dft", "energy_above_hull_meV_per_atom": 369, "magnetic_order": "none"}, "notes_on_the_results": {"notes": ["By Löwdin's projections, Ru's d orbitals hold 7.21 electrons, and dxy + dx²−y² − (dxz + dyz)/2 − dz² is −0.40, with z along the axis of Vzz. These counts move charge from anions to cations, so they compare only between sites with like neighbours, and to about 0.03 electron. A positive imbalance makes Vzz more positive, but uneven p orbitals, which aren't counted, often outweigh it."]}, "run_times": {"this_property": ["r²SCAN single point with electric field gradients (5 atoms, 6,561 k-points): 12 s on 16 vCPUs (AMD EPYC).", "r²SCAN single point with electric field gradients (5 atoms, 3,087 k-points): 20 s on 4 vCPUs (AMD EPYC).", "r²SCAN single point (5 atoms, 1,200 k-points): 14 s on 4 vCPUs (AMD EPYC).", "Together these used 5.5 vCPU-minutes."]}}